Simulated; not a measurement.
{"formula": "Cu2BCl6", "space_group": "Ibam", "property": "magnetic ground state among collinear orders", "method": {"name": "r²SCAN+U+rVV10 (U = 3 eV on Cu)", "program": "dft", "known_error": "It can choose the wrong order, or give one to a crystal that really has none, and on three antiferromagnets of divalent Cu in our tests, r²SCAN with a U made the strongest coupling 1.3 to 1.9 times the measured one. Its competing phases and elements may have used any of our builds. Put on one zero, their energies agreed within 0.13 meV per atom in nine of ten, but about one magnetic run in fifty ended in another state."}, "notes": ["The moments are spins alone, and a site's is that within a sphere whose radius is about 0.4 of its atom's shortest bond.", "A label such as Cl1 counts that element's sites, in the structure's order."], "caution": "Some of these results are doubtful; see the notes after them.", "values": {"magnetic_order": "antiferromagnetic", "kind_of_order_is_decided_in_this_method": false, "net_moment_μB_per_formula_unit": 0.0, "site_moments_μB": {"Cu": [0.33, -0.33], "Cl1": [0.09, -0.09]}, "list_of_orders": [{"order": "the ground state's order (spins opposed in none of the Cu–Cu pairs at 3.57 Å, all at 4.13 Å and all at 5.71 Å)", "energy_meV_per_magnetic_atom": -0.8}, {"order": "parallel spins", "energy_meV_per_magnetic_atom": 0}, {"order": "spins opposed in none of the Cu–Cu pairs at 3.57 Å, none at 4.13 Å and all at 5.71 Å", "energy_meV_per_magnetic_atom": 4.4}, {"order": "spins opposed in none of the Cu–Cu pairs at 3.57 Å, all at 4.13 Å and none at 5.71 Å", "energy_meV_per_magnetic_atom": 4.5}, {"order": "spins opposed in all of the Cu–Cu pairs at 3.57 Å, none at 4.13 Å and none at 5.71 Å", "energy_meV_per_magnetic_atom": 64}]}, "structure": {"cell": {"a": 6.237, "b": 11.734, "c": 11.431}, "sites": [["Cu", "8j", 0.0052, 0.1758, 0], ["B", "4a", 0, 0, 0.25], ["Cl", "8j", 0.1456, 0.6532, 0], ["Cl", "16k", 0.1805, 0.0906, 0.34]], "relaxed_in": "r²SCAN+U+rVV10 (U = 3 eV on Cu)", "starting_structure": "a calculated one from the Alexandria database"}, "ground_state": {"method": "r²SCAN+U+rVV10", "program": "dft", "energy_above_hull_meV_per_atom": 80}, "notes_on_the_results": {"notes": ["By their coarse meshes of k-points, the list's energies can be several meV off.", "The crystal's relaxation began in space group C2/c with 18 atoms in the primitive cell, and ended within 0.03 Å of the higher symmetry of space group Ibam.", "The magnetic order is undecided, since the lowest states are too close to rank with confidence. One of them has a net moment of 1.0 μB per formula unit, and the values are for another. Spins are parallel out to 3.57 Å, and opposed in all of the Cu–Cu pairs at 4.13 Å and in all at 5.72 Å. The spins form (011) layers 1.2 to 2.9 Å apart, two up and two down.", "This is the lowest state found from 17 collinear starts. The list's distances and energies, per Cu, are from rougher runs with fewer k-points, on the structure relaxed from parallel spins. With the two compared states relaxed and with the full k-points, this state lies 0.6 meV per Cu below parallel spins. The list leaves out further states, from +15.1 up.", "The electrons with a U may settle in several states, and this is the lowest that a search found in this cell.", "The crystal comes out as a metal with its U, which suits insulators: a U favours moments, and an order of charges or orbitals that would open a gap can be missed."]}}